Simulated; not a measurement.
{"formula": "FrCuAlF6", "space_group": "Imma", "property": "altermagnetism and spin splitting", "method": {"name": "r²SCAN", "program": "dft", "known_error": "Its classing of a given order agreed with a second analysis for all 137 antiferromagnets in our tests, and r²SCAN overstated the largest splitting by 40% in the one metal that we set against photoemission (Yang et al., arXiv:2405.12575)."}, "notes": ["These values belong to the calculated collinear order, which may well not be the real one, and another order would have others.", "The remaining notes are on the crystal's structure and ground state.", "Nearly all the compounds of Fr from which the hull is built are copies of like elements' compounds, so a missing competing phase is likelier than usual.", "r²SCAN can choose the wrong magnetic order, or give one to a crystal that really has none."], "caution": "Some of these results are doubtful; see the notes after them.", "structure": {"cell": {"a": 7.081, "b": 7.161, "c": 10.328}, "sites": [["Fr", "4e", 0, 0.25, 0.6293], ["Cu", "4c", 0.25, 0.25, 0.25], ["Al", "4a", 0, 0, 0], ["F", "4e", 0, 0.25, 0.3169], ["F", "4e", 0, 0.25, 0.9548], ["F", "16j", 0.1797, 0.041, 0.1187]], "relaxed_in": "r²SCAN", "starting_structure": "a guess, made by putting other elements into another crystal's structure, with its cell estimated from like compounds, by learned potentials and a fit to DFT's volumes"}, "values": {"is_altermagnet": true, "largest_spin_moment_within_a_sphere_μB": 0.78, "wave_type": "d", "mean_splitting_in_the_top_1_eV_of_filled_states_eV": 0.004, "mean_splitting_in_the_bottom_1_eV_of_empty_states_eV": 0.006, "largest_splitting_in_those_filled_states_eV": 0.017, "is_clearly_below_other_sorts_of_order": false, "best_other_order_less_best_altermagnet_meV_per_magnetic_atom": -0.1}, "ground_state": {"method": "r²SCAN", "program": "dft", "energy_above_hull_meV_per_atom": 0, "magnetic_order": "antiferromagnetic"}, "notes_on_the_results": {"notes": ["In the calculated order, spins are opposed in all of the Cu–Cu pairs at 3.54 Å. The real crystal's pattern can be another.", "It is an altermagnet, of d-wave type. No translation or inversion takes one spin's atoms to the other's, but a twofold rotation does. So the two spins' bands are split, with a sign that changes across two surfaces through Γ. Of the orders that were searched, the best that isn't an altermagnet lies within 0.5 meV per Cu of it, which is too close to rank. That compares the best order of each sort on the structure and k-points of the search's rougher runs, and so leaves out what each gains by relaxing. An order that alternates from cell to cell is no altermagnet. For each of the 4 distinct ways to double the cell, the one that is most like this order was also run, with no atom moved from this order's own relaxed structure. The lowest of those, which alternates across the (001) planes, lies within 0.5 meV per Cu of it, which is too close to rank. The energy that is given for the best other order counts the lowest of the doubled cells too.", "The splittings leave out spin–orbit coupling, and are between each band and the same band of the other spin at its k-point. A mean splitting is over a mesh of 251 k-points that is skewed to keep off the planes where symmetry allows no splitting. The largest splitting found in the top 1 eV of the filled states is 0.017 eV, between −0.76 and −0.74 eV from the valence top, at the zone-boundary point k = (0.5, 0, 0.5). Bands are paired in order of energy, which understates a splitting where they cross. Here k is in the reciprocal axes of the conventional cell.", "The remaining notes are on the crystal's structure and ground state.", "Without a U, the gap in r²SCAN of a compound with moments on an open d shell can be several times too narrow."]}, "run_times": {"this_property": ["r²SCAN single point with band energies (18 atoms, 144 k-points, bands at 125 k-points, spin-polarised): 51 s on 16 vCPUs (Intel Xeon).", "r²SCAN single point, 5 runs (spin-polarised): from 13 s (18 atoms, 4×4×4 k-mesh) to 61 s (36 atoms, 32 k-points) on 16 vCPUs, summing to 3.4 min.", "Together these used 68 vCPU-minutes."]}}